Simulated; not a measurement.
{"material": "amorphous SiO₂/largely crystalline HfO₂ with an oxide layer of 75% Nd and 25% In", "family": "dipole layers between amorphous silica and largely crystalline hafnia", "design": {"dopant": "In", "codopant": "Nd", "share": 75}, "added_cations_1e14_per_cm2": {"In": 1.81, "Nd": 5.44}, "method": "Learned potentials made this structure. NEP89 quenched the two films, and PET-MAD relaxed them, and then, with every mass set to 25 u, melted the middle of the stack at 5000 K, held it at 3200 K for 4.5 ps, cooled it to 1400 K in 9 ps and then to 100 K, and relaxed it. r²SCAN in our DFT code at 500 eV (PAW, Γ point, dipole correction) then relaxed it for up to 12 steps, towards 0.12 eV/Å. Atoms tagged 0 stayed where the potentials put them, and those tagged 2 moved as one body. The undoped stacks' and crystalline oxides' values were calculated beforehand in our DFT code, with the same PAW files. A threshold shift is the vacuum step of a blank, which is the same stack with a layer of HfO₂, less this stack's. The learned potential is poor for open 4f shells, so it melted La in place of Nd, and only the DFT relaxation tells the two apart. There Nd is trivalent, with its 4f electrons held in the core, so their levels are left out of the gap.", "check_against_measurements": "This method missed its check: for six elements, differences between mean shifts were 0.32 V off, where 0.25 was allowed and predicting no change gives 0.44. That supports a large change's direction, and not its size. The other quantities are unchecked. No measured shift was compared for In. No measured shift was compared for Nd.", "limits": "There is no silicon channel, gate metal or fixed charge, and the layer was put at the interface by hand. The potentials have no explicit long-range electrostatics. PET-MAD's energies favour large dipoles more than r²SCAN's do, so it probably exaggerates differences between layers. The slab's free faces can set its gap. The melt's height is fixed by an assumed volume for each oxide, which the added thickness mostly repeats.", "note": "This is one small glass. Its step scatters from glass to glass by 0.6 to 1.2 V, depending on the layer, so only the mean of many is a prediction. A state's shares are as our DFT code divides it among the atoms, and another division would give other shares.", "caution": "Some of these results are doubtful; see the notes after them.", "zero_of_the_shifts": "The blank only adds HfO₂ to HfO₂, which should shift nothing, yet its vacuum step lies 0.26 ± 0.05 V from that of the stack with no layer, for an unknown cause. So the zero of these shifts is unsure by about that much, and those from the blank were mostly more negative than the measured ones.", "threshold_shift_of_all_cells_V": {"mean": -0.506, "standard_error": 0.07, "cells": 128, "mean_from_the_stack_with_no_layer": -0.242}, "r2SCAN": {"vacuum_step_hafnia_less_silica_eV": -1.591, "slab_gap_eV": 3.208, "highest_filled_state_shares": {"O": 0.93, "Si": 0.02, "Hf": 0.0, "Nd": 0.05, "In": 0.0}, "lowest_empty_state_shares": {"O": 0.54, "Si": 0.02, "Hf": 0.11, "Nd": 0.02, "In": 0.32}, "threshold_shift_V": 0.021, "largest_force_left_eV_per_angstrom": 0.09, "dopants": {"In": {"effective_coordination_number": 5.06, "oxygen_bond_angstrom": 2.132, "share_of_its_oxygens_on_Si": 0.33, "share_of_its_oxygens_on_Hf": 0.78}, "Nd": {"effective_coordination_number": 5.64, "oxygen_bond_angstrom": 2.434, "share_of_its_oxygens_on_Si": 0.45, "share_of_its_oxygens_on_Hf": 0.65}}, "Si_O_Si_bridges": 41, "oxygens_on_one_Si": 14, "O_O_bonds": 0}, "structure_from_the_learned_potentials": {"cell_angstrom": [10.5, 10.5, 29.0], "elements": "O Si Si O O Si Si O O Si O O O O O O Si Si O O O O O Si O O O O O Si O O Si Si Si O O O O O Si O Si O O Si O Si O O O O O O Si Si Si O Si O Si O O O O O Si Si Si O O O O O O O Hf O O Hf Hf O Hf O Hf O O Hf O O O Hf O O Hf O Hf O O Hf O O O O Hf O O O Hf Hf O O O Hf O Hf O Hf O O O Hf O Hf O Hf O O O Hf O O Hf O O Hf O Hf O O O Hf O O O Nd O O O In O Nd Nd O In Nd O Nd O O O O O Nd", "tags": "01110110100100100000110011110000010110001101001101000110001101001101100012212112121121211212222111121122221221122221211121122112121112212211212211111111111111111111", "positions_angstrom": [[3.617, 1.126, 7.206], [9.359, 0.861, 17.769], [8.503, 1.204, 11.882], [9.112, 1.409, 10.348], [2.63, 7.328, 5.379], [7.065, 3.534, 13.383], [2.99, 0.783, 10.748], [6.095, 4.151, 5.616], [5.568, 3.102, 13.775], [1.507, 3.139, 6.002], [9.418, 0.23, 5.833], [2.007, 7.86, 9.922], [2.141, 4.634, 5.763], [0.182, 6.115, 5.825], [6.027, 2.64, 9.949], [10.441, 2.784, 5.67], [6.279, 2.517, 5.806], [1.749, 6.162, 6.155], [7.219, 9.412, 6.685], [8.988, 1.961, 7.756], [3.85, 8.342, 18.835], [9.514, 0.169, 12.592], [2.459, 2.173, 5.105], [8.832, 9.543, 6.786], [7.811, 4.253, 14.732], [4.507, 8.278, 11.06], [8.403, 6.603, 10.893], [1.287, 8.824, 12.345], [9.32, 8.074, 6.389], [2.61, 7.685, 8.475], [4.846, 8.746, 6.146], [6.202, 2.205, 7.405], [6.778, 5.261, 6.607], [7.014, 6.158, 11.65], [9.443, 6.507, 6.761], [1.596, 1.652, 14.84], [7.064, 0.437, 9.11], [1.699, 2.822, 7.597], [9.465, 6.393, 8.393], [7.808, 2.2, 5.355], [0.885, 5.318, 12.112], [5.916, 6.246, 10.472], [3.26, 8.761, 5.922], [0.366, 5.702, 10.581], [5.09, 1.649, 5.09], [9.194, 1.832, 6.131], [2.719, 2.019, 9.773], [1.127, 8.891, 10.74], [9.324, 9.931, 8.284], [7.04, 4.659, 12.205], [3.969, 6.852, 8.788], [2.619, 8.9, 7.4], [6.53, 4.688, 8.106], [1.767, 10.296, 10.268], [6.1, 1.019, 10.29], [3.077, 2.262, 8.233], [6.088, 8.315, 7.052], [6.265, 6.781, 6.562], [9.745, 6.693, 9.974], [2.717, 1.114, 12.31], [3.602, 1.123, 5.575], [4.578, 0.446, 10.447], [8.343, 5.433, 6.262], [1.749, 6.509, 7.763], [6.857, 7.152, 12.936], [2.366, 5.877, 12.545], [5.746, 3.326, 8.483], [8.642, 0.827, 8.9], [5.098, 7.488, 9.799], [5.972, 8.356, 8.685], [3.092, 10.142, 5.072], [4.138, 3.494, 8.333], [1.782, 2.706, 20.295], [0.309, 7.869, 21.904], [0.358, 9.62, 23.859], [8.263, 1.293, 18.866], [1.724, 9.618, 22.384], [8.28, 4.411, 19.009], [4.187, 0.561, 19.588], [6.972, 2.612, 22.403], [8.44, 6.44, 18.591], [5.561, 0.867, 21.914], [6.143, 0.792, 19.556], [2.766, 1.425, 17.517], [9.564, 4.363, 23.495], [8.758, 7.562, 15.177], [8.416, 9.616, 23.924], [2.608, 4.691, 19.417], [3.881, 6.085, 14.991], [8.084, 4.362, 22.116], [1.686, 9.597, 20.152], [6.972, 6.113, 22.402], [3.159, 9.617, 23.919], [8.418, 6.116, 23.924], [1.723, 2.618, 22.381], [10.205, 6.083, 13.014], [1.78, 7.882, 19.035], [6.72, 7.334, 18.032], [2.882, 9.584, 14.476], [6.976, 9.614, 22.398], [0.868, 6.822, 15.638], [4.527, 5.802, 19.766], [5.602, 2.612, 23.875], [5.557, 4.361, 21.916], [1.722, 6.119, 22.384], [2.838, 7.869, 22.1], [6.604, 9.456, 20.142], [8.087, 7.864, 22.111], [9.562, 7.865, 23.494], [6.038, 4.423, 19.666], [7.038, 6.188, 20.266], [5.558, 7.858, 21.916], [8.417, 2.612, 23.928], [9.564, 0.865, 23.493], [5.603, 6.11, 23.875], [1.386, 0.034, 13.682], [0.307, 4.367, 21.903], [2.294, 0.898, 19.505], [2.624, 6.139, 17.923], [4.209, 3.357, 19.119], [0.36, 2.618, 23.86], [4.505, 2.656, 17.31], [6.688, 2.622, 20.313], [4.305, 4.366, 23.496], [5.602, 9.614, 23.865], [2.338, 5.563, 16.063], [1.17, 3.932, 18.169], [2.841, 0.866, 22.098], [10.118, 8.294, 10.415], [4.306, 7.865, 23.496], [6.95, 0.659, 11.639], [1.653, 6.18, 20.284], [10.322, 8.444, 16.366], [2.837, 4.37, 22.1], [0.358, 6.116, 23.861], [5.494, 7.677, 19.704], [0.312, 0.872, 21.902], [4.307, 0.865, 23.495], [5.679, 1.068, 17.5], [10.163, 7.446, 18.441], [8.089, 0.864, 22.108], [1.169, 2.56, 16.609], [3.16, 2.617, 23.911], [3.16, 6.119, 23.916], [5.275, 8.509, 15.343], [9.142, 8.353, 12.996], [1.634, 8.91, 17.307], [9.186, 9.919, 17.18], [0.807, 4.205, 15.43], [7.957, 3.602, 16.809], [6.06, 4.027, 17.508], [9.808, 2.986, 19.983], [3.89, 9.608, 16.627], [3.166, 3.562, 16.09], [9.728, 5.523, 14.928], [6.432, 6.725, 15.462], [0.353, 1.226, 18.413], [3.672, 7.749, 13.121], [8.211, 2.484, 12.841], [9.442, 2.159, 16.666], [0.056, 9.519, 14.741], [1.046, 3.745, 12.404], [8.634, 5.582, 16.799], [2.984, 3.339, 13.449]]}, "structure_after_r2SCAN": {"cell_angstrom": [10.5, 10.5, 29.0], "elements": "O Si Si O O Si Si O O Si O O O O O O Si Si O O O O O Si O O O O O Si O O Si Si Si O O O O O Si O Si O O Si O Si O O O O O O Si Si Si O Si O Si O O O O O Si Si Si O O O O O O O Hf O O Hf Hf O Hf O Hf O O Hf O O O Hf O O Hf O Hf O O Hf O O O O Hf O O O Hf Hf O O O Hf O Hf O Hf O O O Hf O Hf O Hf O O O Hf O O Hf O O Hf O Hf O O O Hf O O O Nd O O O In O Nd Nd O In Nd O Nd O O O O O Nd", "tags": "01110110100100100000110011110000010110001101001101000110001101001101100012212112121121211212222111121122221221122221211121122112121112212211212211111111111111111111", "positions_angstrom": [[3.617, 1.126, 7.206], [9.379, 0.706, 17.514], [8.447, 1.104, 11.834], [9.079, 1.392, 10.333], [2.63, 7.328, 5.379], [7.045, 3.464, 13.246], [3.004, 0.723, 10.667], [6.095, 4.151, 5.616], [5.541, 3.042, 13.628], [1.507, 3.139, 6.002], [9.418, 0.23, 5.833], [2.041, 7.867, 9.924], [2.141, 4.634, 5.763], [0.182, 6.115, 5.825], [6.001, 2.606, 9.94], [10.441, 2.784, 5.67], [6.279, 2.517, 5.806], [1.749, 6.162, 6.155], [7.219, 9.412, 6.685], [8.988, 1.961, 7.756], [3.934, 8.11, 18.491], [9.427, 0.017, 12.488], [2.459, 2.173, 5.105], [8.832, 9.543, 6.786], [7.77, 4.233, 14.562], [4.541, 8.244, 11.075], [8.459, 6.554, 10.862], [1.324, 8.757, 12.297], [9.32, 8.074, 6.389], [2.61, 7.685, 8.475], [4.846, 8.746, 6.146], [6.202, 2.205, 7.405], [6.778, 5.261, 6.607], [7.064, 6.074, 11.57], [9.443, 6.507, 6.761], [1.58, 1.649, 14.591], [7.062, 0.417, 9.053], [1.699, 2.822, 7.597], [9.465, 6.393, 8.393], [7.808, 2.2, 5.355], [0.964, 5.289, 12.027], [5.949, 6.228, 10.422], [3.26, 8.761, 5.922], [0.483, 5.73, 10.499], [5.09, 1.649, 5.09], [9.194, 1.832, 6.131], [2.724, 2.011, 9.772], [1.124, 8.878, 10.707], [9.324, 9.931, 8.284], [7.09, 4.541, 12.026], [3.969, 6.852, 8.788], [2.619, 8.9, 7.4], [6.53, 4.688, 8.106], [1.716, 10.301, 10.236], [6.078, 0.973, 10.216], [3.077, 2.262, 8.233], [6.088, 8.315, 7.052], [6.265, 6.781, 6.562], [9.796, 6.672, 9.949], [2.804, 1.021, 12.242], [3.602, 1.123, 5.575], [4.565, 0.367, 10.293], [8.343, 5.433, 6.262], [1.749, 6.509, 7.763], [6.942, 7.027, 12.888], [2.418, 5.797, 12.624], [5.746, 3.326, 8.483], [8.635, 0.823, 8.88], [5.109, 7.477, 9.791], [5.972, 8.356, 8.685], [3.092, 10.142, 5.072], [4.138, 3.494, 8.333], [1.884, 2.474, 20.0], [0.352, 7.651, 21.598], [0.401, 9.402, 23.553], [8.288, 1.193, 18.59], [1.767, 9.4, 22.078], [8.31, 4.21, 18.763], [4.211, 0.299, 19.216], [7.016, 2.394, 22.097], [8.528, 6.268, 18.366], [5.605, 0.649, 21.608], [6.164, 0.598, 19.251], [2.797, 1.329, 17.211], [9.608, 4.145, 23.189], [8.822, 7.449, 15.057], [8.46, 9.398, 23.618], [2.637, 4.472, 19.13], [4.12, 6.033, 14.835], [8.127, 4.144, 21.81], [1.766, 9.375, 19.891], [7.016, 5.895, 22.096], [3.203, 9.399, 23.613], [8.462, 5.898, 23.618], [1.767, 2.4, 22.076], [10.252, 6.049, 12.877], [1.858, 7.682, 18.762], [6.807, 7.142, 17.752], [2.899, 9.548, 14.427], [7.019, 9.396, 22.092], [0.994, 6.797, 15.381], [4.58, 5.611, 19.476], [5.646, 2.394, 23.569], [5.6, 4.143, 21.61], [1.766, 5.901, 22.078], [2.882, 7.651, 21.794], [6.638, 9.264, 19.841], [8.13, 7.646, 21.805], [9.606, 7.647, 23.188], [6.079, 4.216, 19.365], [7.087, 5.992, 19.981], [5.602, 7.64, 21.61], [8.46, 2.394, 23.622], [9.608, 0.647, 23.187], [5.647, 5.892, 23.569], [1.423, -0.054, 13.585], [0.35, 4.149, 21.597], [2.318, 0.673, 19.182], [2.621, 5.882, 17.632], [4.25, 3.182, 18.768], [0.403, 2.4, 23.554], [4.56, 2.523, 16.948], [6.647, 2.409, 20.023], [4.349, 4.148, 23.191], [5.645, 9.396, 23.56], [2.456, 5.511, 15.714], [1.008, 3.742, 18.046], [2.884, 0.648, 21.792], [10.125, 8.278, 10.389], [4.349, 7.647, 23.191], [6.886, 0.597, 11.581], [1.731, 5.977, 20.002], [10.401, 8.343, 16.192], [2.88, 4.152, 21.794], [0.402, 5.898, 23.555], [5.557, 7.465, 19.41], [0.355, 0.654, 21.596], [4.35, 0.647, 23.189], [5.678, 0.885, 17.179], [10.252, 7.284, 18.195], [8.133, 0.646, 21.802], [1.174, 2.479, 16.374], [3.204, 2.399, 23.605], [3.203, 5.901, 23.61], [5.312, 8.445, 15.089], [9.162, 8.254, 12.899], [1.71, 8.843, 17.124], [9.167, 9.747, 16.988], [0.851, 4.158, 15.263], [8.025, 3.451, 16.559], [6.117, 3.857, 17.219], [9.94, 2.83, 19.635], [3.999, 9.524, 16.484], [3.18, 3.491, 15.817], [9.785, 5.458, 14.764], [6.499, 6.646, 15.316], [0.377, 1.026, 18.163], [3.753, 7.739, 13.138], [8.19, 2.366, 12.822], [9.498, 1.987, 16.394], [0.053, 9.471, 14.605], [1.079, 3.703, 12.206], [8.768, 5.401, 16.622], [2.983, 3.194, 13.26]]}, "notes_on_the_results": {"known_limit": "Where our DFT code holds a lanthanide's 4f shell in the core, it uses pslibrary's PAW files with an added f projector. That projector was set by agreement with VASP, so a repeat in VASP isn't wholly independent. "}, "run_times": ["melt and quench of 2 cells with the learned potential PET-MAD, 64 runs (164 atoms): 2,383 to 6,488 s each on 4 vCPUs (AMD EPYC, Intel Xeon).", "r²SCAN relaxation in our DFT code, 128 runs (164 atoms): 178 to 1,226 s each on 16 vCPUs (AMD EPYC, Intel Xeon).", "HSE06 single point in our DFT code, 4 runs (164 atoms): 500 to 1,017 s each on 16 vCPUs (AMD EPYC, Intel Xeon)."]}